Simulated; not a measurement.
{"formula": "Rb2LiPuI5", "space_group": "Cmc2_1", "property": "Bader charges", "method": {"name": "r²SCAN+U (U = 1 eV on Pu), with Bader's analysis of the density", "program": "our DFT code", "known_error": "In our tests on over 100 crystals, our DFT code's and VASP's mean charges of an element differed by 0.01 e in the median, and by about 0.3 e at most, in perchlorates, where our DFT code's match a calculation with all the electrons."}, "notes": ["Sites are numbered by element in the order of the structure's list, and are given only where an element's atoms differ by 0.05 e or more.", "A Bader charge is not an oxidation state: in a salt it's usually smaller, and in an alloy it also counts how the atoms share the space.", "Our own script averages the atoms' charges, and gives any maximum of the density on a bond between two like atoms of a non-metal or metalloid to those atoms.", "The values leave out spin–orbit coupling.", "The remaining notes are on the crystal's structure and ground state.", "In our tests, r²SCAN+U put plutonium's dihalides, Pu₂Cl₅ and Pu₂Br₅ 40 to 110 meV per atom below mixtures of the metal and the trihalide. That is doubtful, since a study of the phase diagram of Pu and PuCl₃ found no lower chloride (Los Alamos report LADC-5728).", "The ground state's two gaps alone don't show whether spin–orbit coupling has inverted the bands.", "With spin–orbit coupling a gap in r²SCAN+U is usually too narrow, unless the bands are inverted, so it needn't be nearer the real one than the gap without.", "r²SCAN+U can choose the wrong magnetic order, or give one to a crystal that really has none."], "caution": "The crystal's structure or ground state is in some doubt; see the notes after the results.", "values": {"mean_charges_e": {"Rb": 0.84, "Li": 0.9, "Pu": 1.42, "I": -0.8}, "charges_of_unlike_sites_e": {"I1": -0.83, "I2": -0.76, "I3": -0.79, "I4": -0.78, "I5": -0.84}, "mean_basin_volumes_Å3": {"Rb": 31.0, "Li": 4.3, "Pu": 26.7, "I": 58.4}}, "structure": {"cell": {"a": 4.816, "b": 21.028, "c": 15.212}, "sites": [["Rb", "4a", 0, 0.1091, 0], ["Rb", "4a", 0, 0.1255, 0.359], ["Li", "4a", 0, 0.4457, 0.2543], ["Pu", "4a", 0, 0.2007, 0.6629], ["I", "4a", 0, 0.0459, 0.6614], ["I", "4a", 0, 0.2914, 0.0179], ["I", "4a", 0, 0.3112, 0.3101], ["I", "4a", 0, 0.3531, 0.677], ["I", "4a", 0, 0.5031, 0.412]], "relaxed_in": "r²SCAN+U (U = 1 eV on Pu)", "starting_structure": "a calculated one from the Alexandria database"}, "ground_state": {"method": "r²SCAN+U", "program": "our DFT code", "energy_above_hull_meV_per_atom": 0, "magnetic_order": "ferromagnetic", "kind_of_order_is_decided_in_this_method": false}, "notes_on_the_results": {"notes": ["The remaining notes are on the crystal's structure and ground state.", "The ground state's moments on plutonium are the spins alone, without the orbital moments that spin–orbit coupling brings. The real moments on plutonium, and their order, may be quite different, or they may vanish.", "The magnetic order is undecided, since the lowest states are too close to rank with confidence.", "The gap depends on the order: in r²SCAN+U and on the same k-points, another state, with opposed spins and no net moment, has a gap that is 0.12 eV wider."]}, "run_times": {"this_property": ["Our DFT code, r²SCAN+U single point with Bader charges (18 atoms, 81 k-points, spin-polarised): 4.5 min on 16 vCPUs (Intel Xeon)."]}}